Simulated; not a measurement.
{"formula": "ZnGeAs2", "space_group": "I-42d", "property": "relaxed structure and ground state", "method": {"name": "PBEsol", "program": "VASP 6.6.1", "in_general": "The crystal is relaxed with density functional theory in VASP, a plane-wave PAW code, using PBEsol, a GGA functional, with spin. DFT starts from a learned potential's guess (PET-MAD or PET-OMat) where that lies near the starting structure, and from the starting structure too where the guess goes far. A few collinear magnetic orders are tried wherever a moment survives, and the relaxation keeps the starting symmetry unless such an order lowers it. All this is at 0 K, for perfectly ordered crystals, without zero-point energy, spin–orbit coupling, a Hubbard U or long-range dispersion forces. VASP gives the energies, forces and stresses, and our own optimiser moves the atoms and the cell, with the stress corrected for the finite cutoff."}, "values": {"volume_Å3_per_atom": 22.36, "density_g_per_cm3": 5.34, "formation_energy_eV_per_atom": -0.132, "band_gap_eV": 0.16, "least_direct_gap_eV": 0.16, "magnetic_order": "none"}, "structure": {"cell": {"a": 5.657, "c": 11.182}, "sites": [["Zn", "4a", 0, 0, 0], ["Ge", "4b", 0, 0, 0.5], ["As", "8d", 0.2488, 0.25, 0.125]], "relaxed_in": "PBEsol", "starting_structure": "a measured one from the Crystallography Open Database", "before_relaxation": {"space_group": "I-42d", "cell": {"a": 5.67, "c": 11.15}, "sites": [["Zn", "4a", 0, 0, 0], ["Ge", "4b", 0, 0, 0.5], ["As", "8d", 0.264, 0.25, 0.125]]}}, "measured": ["Measured at an unlisted temperature: a = 5.670 Å and c = 11.150 Å (Pfister, Acta Crystallographica 11, 221, 1958; COD 2310650). The relaxed volume is 0.2% smaller. In the measured cell, the relaxed fractional coordinates put every atom within 0.09 Å of its measured place."], "notes_on_the_results": {"notes": ["Relaxed ZnGeAs₂: space group I-42d, 8 atoms in the primitive cell, 22.36 Å³ per atom, 5.34 g/cm³", "Neighbours: Zn has 4 As at 2.44 Å [ZnAs₄ tetrahedron]. Ge has 4 As at 2.44 Å [GeAs₄ tetrahedron]. As has 2 Zn at 2.44 Å and 2 Ge at 2.44 Å. The shortest Zn–Zn distance is 3.98 Å, Zn–Ge 3.98 Å and Ge–Ge 3.98 Å.", "Formation energy: −0.132 eV per atom, from hcp Zn (space group P6_3/mmc), Ge (space group Fd-3m) and grey As (space group R-3m).", "Magnetism: no moments survive from a start with parallel spins.", "Band gap (PBEsol): 0.16 eV, direct, at Γ."]}, "run_times": {"this_calculation": ["VASP, PBEsol single point, 3 runs (8 atoms): from 40 s (128 k-points) to 57 s (147 k-points) on 16 vCPUs (AMD EPYC), summing to 2.4 min.", "The learned potential PET-OMat, finite-difference Hessian to precondition DFT's relaxation (8 atoms): 9 s on 4 vCPUs (AMD EPYC).", "VASP, PBEsol relaxation (8 atoms, 75 k-points, 3 steps): 53 s on 16 vCPUs (AMD EPYC).", "VASP, PBEsol single point with band energies (8 atoms, 147 k-points, bands at 89 k-points): 2.3 min on 16 vCPUs (Intel Xeon).", "Together these used 90 vCPU-minutes."]}}